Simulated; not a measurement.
{"property": "hyperfine couplings of a paramagnetic defect, as ESR and ENDOR would see them", "host": "4H-SiC", "formula": "SiC", "defect": "a vacancy of C next to a vacancy of C", "symbol": "v_C–v_C", "charge": 1, "spin_S": "1/2", "lies_on": "the hexagonal site of C and the quasi-cubic site of C", "method": "Every coupling is calculated by DFT, and not measured, in the plane-wave PAW program VASP 6.6.1 (a patched build), with the tensors as in Szász, Hornos, Marsman and Gali (Phys. Rev. B 88, 075202). Each is under its method's name: the screened hybrid HSE06; DD-PBE0, an unscreened hybrid with a share of 1/ε∞ = 0.151 of exact exchange (with ε∞ from r²SCAN in our DFT code); the meta-GGA r²SCAN; or the GGA PBEsol. With less exact exchange a trapped carrier tends to spread further. The cell has 160 sites, on r²SCAN's lattice from our DFT code, with the Γ point alone, a cutoff of 400 eV and the PAW files C and Si_GW. The starting structure and the spin came from an earlier search over sites, shapes and spins, in r²SCAN and HSE06 in our DFT code. HSE06 relaxed it at that spin, aiming at forces under 0.05 eV/Å. Each method was then made self-consistent at that one structure and spin, from HSE06's orbitals. To show the one k-point's error, which is probably smaller in the hybrids, PBEsol was also run on a 2×2×2 Monkhorst–Pack mesh. The contact term includes VASP's perturbative term for the core's polarisation at C, which VASP finds with a GGA's potential in every method. It leaves out the frozen core's polarisation at Si. The calculation is scalar-relativistic, with no spin–orbit coupling, and so has no g shift and no orbital term. It has no vibrations either. Nuclear spins, moments and abundances are from EasySpin's table, after Stone (IAEA INDC(NDS)-0658 and 0650).", "lab_check": "For nuclei other than transition-metal guests' own, the method passed its check against 73 measured couplings of 45 centres: HSE06's median error in a coupling's size was 7%, with 65 within 30%. DD-PBE0's was 7%, r²SCAN's 10% and PBEsol's 19%. HSE06's median error in 16 measured quadrupole couplings' sizes was 8%, and 58 of 71 centres had the point group of their source's model. Signs weren't checked, and many of the measured values were read from abstracts or from others' tables. Another 8 measured centres have no finished calculation.", "known_error": "In tests in HSE06 on a few centres, the largest coupling of the atom with the most spin changed by up to 7% in a cell twice as large (5 centres, in SiC, AlN, Si₃N₄ and HfO₂), by up to 3% with a higher cutoff and finer grids (9 centres), and by under 1% when relaxed further (10). In the first two of those tests, weaker couplings changed by up to 11% and 6%. All of those were at the Γ point. For five more centres in smaller cells of InGaZnO₄, In₂O₃ and ZnO, three of them at a mean-value point, the higher cutoff and finer grids changed none by over 4%. In narrower gaps the spin reaches further, and the errors are larger: for Se⁺ in Si, in PBEsol, 512 sites on a mesh changed the nearest Si's coupling by about 20%, and a weaker one by over a factor of two. Each PAW file was tested on a few small radicals or free ions, against all-electron X2C in PySCF in the same functional, with the coupling's operator by our own code. Each isotope below has VASP's error in a for the worst test with s-like spin, and for the worst with pure p or d spin, whose a comes from polarisation alone, where there was such a test. Those errors are percentages of the all-electron HSE06 value, and a positive one lies on the side away from zero. With p or d spin, much of r²SCAN's and PBEsol's difference from HSE06 in a is this error in the core's treatment, so b and the atoms' spins compare the functionals more fairly. The field gradients weren't tested in that way. Quadrupole couplings of B, Zn, Ga, Ge and In may be somewhat off. Searching 61 defects again, with three times the random moves, found a lower state at 7 of their 183 stable charges (4%).", "definitions": "Couplings are for H = S·A·I, with the state's whole spin S, and include the sign of the isotope's magnetic moment. The isotropic part a is the contact term. The axial part b is half of the dipolar principal value of largest size, so an axial tensor has a + 2b along its axis and a − b across it. At g = 2, 28.0 MHz splits a line by 1 mT. Vzz is the electric field gradient's principal value of largest size, and η is |Vxx − Vyy|/|Vzz|. In the methods other than HSE06, b and Vzz are from the principal values whose axes lie nearest to HSE06's. An atom's spin is the net spin, in electrons, of all the space that is nearer to it than to any other atom, so a vacancy's is shared among its neighbours. The parts by angular momentum are those within its PAW sphere, which misses much of a diffuse orbital and can take in some of a neighbour's. Places are in Å from the defect's middle. They and the axes are in the Cartesian frame of the primitive cell below. A small v is a vacancy.", "structure_in_HSE06": {"in_words": "A 4-fold site of C is empty. A 4-fold site of C is empty. The two empty sites are 3.09 Å apart. Of the host's other atoms, these have drawn together: Si–Si from 3.08 to 2.38 Å.", "atoms_as_element_x_y_z_spin": ["Si 0.00 0.32 -1.12 0.10", "Si 0.01 -0.88 1.93 0.00", "Si -1.60 -1.69 -0.57 0.23", "Si 1.60 -1.71 -0.57 0.23", "Si -1.58 1.78 1.94 0.00", "Si 1.58 1.77 1.95 0.00", "Si 0.00 -0.75 -3.24 0.03"]}, "spin_on_all_atoms_by_element": {"HSE06": {"C": 0.33, "Si": 0.67}, "DD-PBE0": {"C": 0.34, "Si": 0.66}, "r²SCAN": {"C": 0.34, "Si": 0.66}, "PBEsol": {"C": 0.35, "Si": 0.65}, "PBEsol on the mesh": {"C": 0.35, "Si": 0.65}}, "isotopes": {"²⁹Si": {"I": "1/2", "γ/2π_MHz/T": -8.465, "natural_abundance_percent": 4.6832, "tests_on_radicals": {"with s-like spin": {"all_electron_a_in_HSE06_MHz": -416, "VASP's_error_percent": {"HSE06": 1, "r²SCAN": -5, "PBEsol": 2}}, "with pure p spin": {"all_electron_a_in_HSE06_MHz": -145, "VASP's_error_percent": {"HSE06": 3, "r²SCAN": -15, "PBEsol": 8}}, "VASP's_error_in_b_in_HSE06_percent": -1}}, "¹³C": {"I": "1/2", "γ/2π_MHz/T": 10.708, "natural_abundance_percent": 1.07, "tests_on_radicals": {"with s-like spin": {"all_electron_a_in_HSE06_MHz": 288, "VASP's_error_percent": {"HSE06": 1, "r²SCAN": 9, "PBEsol": 5}}, "with pure p spin": {"all_electron_a_in_HSE06_MHz": 83.2, "VASP's_error_percent": {"HSE06": 5, "r²SCAN": 40, "PBEsol": 19}}, "VASP's_error_in_b_in_HSE06_percent": 3}}}, "about_the_shells": "No symmetry was imposed on the runs. The approximate point group has those of the crystal's operations that keep the nearby atoms within 0.07 Å (0.2 Å in a flexible network, if its bonds match), and the main spins and their couplings within 15%, in HSE06 or on a mesh if one was run. Spins and tensors are averaged over it, since the supercell and its k-point often have less symmetry than the defect. Where they split like nuclei by more than that, the group found is too low. A shell is the nuclei of one element that lie about as far from the defect's middle and whose principal values match within about 5% of the largest, by symmetry or by chance. Its values are their mean, and its place, neighbours and axis are those of one of them. Only the defect's own atoms, those with the most spin and the most strongly coupled are given, and none that lies nearly as close to the defect's image in the next cell. The values are for one frozen structure, whose spin can be gathered on fewer atoms than ESR finds. A real centre that hops or tunnels between like distortions shows their average, and one on another of the host's sites may differ.", "approximate_point_group": "Cs", "shells": [{"nucleus": "²⁹Si", "count": 2, "role": "the one with the most spin in HSE06", "place_Å": "-1.60 -1.69 -0.57", "neighbours": "3 C at 1.87 to 1.91 Å and 1 Si at 2.62 Å", "spin_on_each_atom": {"HSE06": 0.234, "DD-PBE0": 0.226, "r²SCAN": 0.232, "PBEsol": 0.205, "PBEsol on the mesh": 0.204}, "spin_in_its_sphere_in_HSE06": {"s": 0.025, "p": 0.089, "d": 0.006}, "isotropic_a_MHz": {"HSE06": -223, "DD-PBE0": -213, "r²SCAN": -240, "PBEsol": -196, "PBEsol on the mesh": -197}, "axial_b_MHz": {"HSE06": -30.7, "DD-PBE0": -29.5, "r²SCAN": -30.0, "PBEsol": -26.6, "PBEsol on the mesh": -26.4}, "principal_values_in_HSE06_MHz": [-284, -193, -191], "axis_of_b_in_HSE06": "0.76 0.56 -0.32"}, {"nucleus": "²⁹Si", "count": 1, "place_Å": "0.00 0.32 -1.12", "from_the_nearest_atom_with_the_most_spin_Å": 2.62, "neighbours": "2 C at 2.02 to 2.03 Å and 3 Si at 2.38 to 2.64 Å", "spin_on_each_atom": {"HSE06": 0.098, "DD-PBE0": 0.103, "r²SCAN": 0.096, "PBEsol": 0.113, "PBEsol on the mesh": 0.112}, "spin_in_its_sphere_in_HSE06": {"s": -0.011, "p": 0.001, "d": 0.029}, "isotropic_a_MHz": {"HSE06": 101, "DD-PBE0": 83.2, "r²SCAN": 89.7, "PBEsol": 40.8, "PBEsol on the mesh": 41.1}, "axial_b_MHz": {"HSE06": -8.59, "DD-PBE0": -8.2, "r²SCAN": -9.06, "PBEsol": -7.23, "PBEsol on the mesh": -7.33}, "principal_values_in_HSE06_MHz": [115, 104, 84.0], "axis_of_b_in_HSE06": "1.00 0.00 0.00"}, {"nucleus": "¹³C", "count": 2, "place_Å": "-1.51 1.66 -1.30", "from_the_nearest_atom_with_the_most_spin_Å": 3.43, "neighbours": "4 Si at 1.87 to 2.03 Å", "spin_on_each_atom": {"HSE06": 0.046, "DD-PBE0": 0.046, "r²SCAN": 0.047, "PBEsol": 0.045, "PBEsol on the mesh": 0.046}, "spin_in_its_sphere_in_HSE06": {"s": 0.005, "p": 0.025}, "isotropic_a_MHz": {"HSE06": 33.7, "DD-PBE0": 32.6, "r²SCAN": 37.2, "PBEsol": 30.4, "PBEsol on the mesh": 32.7}, "core's_part_of_a_in_HSE06_MHz": -4.43, "axial_b_MHz": {"HSE06": 4.51, "DD-PBE0": 4.5, "r²SCAN": 4.59, "PBEsol": 4.32, "PBEsol on the mesh": 4.24}, "principal_values_in_HSE06_MHz": [42.7, 29.4, 29.0], "axis_of_b_in_HSE06": "0.80 -0.56 0.24"}, {"nucleus": "¹³C", "count": 2, "place_Å": "3.13 -0.89 -1.27", "from_the_nearest_atom_with_the_most_spin_Å": 1.86, "neighbours": "4 Si at 1.86 to 1.90 Å", "spin_on_each_atom": {"HSE06": 0.055, "DD-PBE0": 0.055, "r²SCAN": 0.056, "PBEsol": 0.055, "PBEsol on the mesh": 0.055}, "spin_in_its_sphere_in_HSE06": {"s": 0.004, "p": 0.028}, "isotropic_a_MHz": {"HSE06": 26.0, "DD-PBE0": 24.6, "r²SCAN": 31.0, "PBEsol": 21.8, "PBEsol on the mesh": 22.7}, "core's_part_of_a_in_HSE06_MHz": -5.33, "axial_b_MHz": {"HSE06": 5.47, "DD-PBE0": 5.47, "r²SCAN": 5.69, "PBEsol": 5.35, "PBEsol on the mesh": 5.3}, "principal_values_in_HSE06_MHz": [37.0, 20.7, 20.4], "axis_of_b_in_HSE06": "0.99 0.05 -0.09"}, {"nucleus": "²⁹Si", "count": 2, "place_Å": "4.65 -1.79 -0.63", "from_the_nearest_atom_with_the_most_spin_Å": 3.05, "neighbours": "4 C at 1.88 to 1.90 Å", "spin_on_each_atom": {"HSE06": 0.015, "DD-PBE0": 0.015, "r²SCAN": 0.015, "PBEsol": 0.016, "PBEsol on the mesh": 0.016}, "spin_in_its_sphere_in_HSE06": {"s": 0.002, "p": 0.006, "d": 0.003}, "isotropic_a_MHz": {"HSE06": -19.7, "DD-PBE0": -19.7, "r²SCAN": -21.3, "PBEsol": -19.8, "PBEsol on the mesh": -21.9}, "axial_b_MHz": {"HSE06": -2.44, "DD-PBE0": -2.43, "r²SCAN": -2.53, "PBEsol": -2.36, "PBEsol on the mesh": -2.36}, "principal_values_in_HSE06_MHz": [-24.6, -17.5, -16.9], "axis_of_b_in_HSE06": "0.68 -0.62 0.38"}, {"nucleus": "¹³C", "count": 2, "place_Å": "-1.54 -1.75 1.30", "from_the_nearest_atom_with_the_most_spin_Å": 1.88, "neighbours": "4 Si at 1.87 to 1.90 Å", "spin_on_each_atom": {"HSE06": 0.018, "DD-PBE0": 0.018, "r²SCAN": 0.017, "PBEsol": 0.018, "PBEsol on the mesh": 0.018}, "spin_in_its_sphere_in_HSE06": {"s": 0.001, "p": 0.008}, "isotropic_a_MHz": {"HSE06": 6.49, "DD-PBE0": 6.04, "r²SCAN": 7.41, "PBEsol": 4.94, "PBEsol on the mesh": 4.53}, "core's_part_of_a_in_HSE06_MHz": -1.58, "axial_b_MHz": {"HSE06": 1.93, "DD-PBE0": 1.91, "r²SCAN": 1.91, "PBEsol": 1.82, "PBEsol on the mesh": 1.91}, "principal_values_in_HSE06_MHz": [10.3, 4.78, 4.34], "axis_of_b_in_HSE06": "-0.56 -0.34 0.75"}, {"nucleus": "²⁹Si", "count": 2, "place_Å": "-3.07 -4.41 -0.63", "from_the_nearest_atom_with_the_most_spin_Å": 3.09, "neighbours": "4 C at 1.88 to 1.92 Å", "spin_on_each_atom": {"HSE06": 0.006, "DD-PBE0": 0.006, "r²SCAN": 0.005, "PBEsol": 0.006, "PBEsol on the mesh": 0.008}, "spin_in_its_sphere_in_HSE06": {"p": 0.002, "d": 0.001}, "isotropic_a_MHz": {"PBEsol": -8.71, "PBEsol on the mesh": -12.5}, "axial_b_MHz": {"HSE06": -0.99, "DD-PBE0": -0.99, "r²SCAN": -0.95, "PBEsol": -0.98, "PBEsol on the mesh": -0.98}, "principal_values_in_HSE06_MHz": [-9.66, -6.72, -6.67], "axis_of_b_in_HSE06": "0.85 0.46 -0.25"}, {"nucleus": "¹³C", "count": 2, "place_Å": "6.17 -0.89 -1.26", "from_the_nearest_atom_with_the_most_spin_Å": 4.69, "neighbours": "4 Si at 1.88 to 1.89 Å", "spin_on_each_atom": {"HSE06": 0.011, "DD-PBE0": 0.011, "r²SCAN": 0.012, "PBEsol": 0.012, "PBEsol on the mesh": 0.012}, "spin_in_its_sphere_in_HSE06": {"s": 0.001, "p": 0.006}, "isotropic_a_MHz": {"HSE06": 6.4, "DD-PBE0": 6.38, "r²SCAN": 7.55, "PBEsol": 6.67, "PBEsol on the mesh": 8.43}, "core's_part_of_a_in_HSE06_MHz": -1.1, "axial_b_MHz": {"HSE06": 1.15, "DD-PBE0": 1.19, "r²SCAN": 1.26, "PBEsol": 1.29, "PBEsol on the mesh": 1.14}, "principal_values_in_HSE06_MHz": [8.71, 5.28, 5.22], "axis_of_b_in_HSE06": "0.97 0.19 -0.12"}], "agreement_between_methods": {"about": "Each is against HSE06. The overlap is 1 − Σ|s − s′|/Σ(|s| + |s′|) over all atoms, and is 1 where their spins are the same. The counts and the mean are over the shells above that have a principal value of 5 MHz or more in HSE06, and the mean is of the changes' sizes, in the principal value whose axis lies nearest to that of HSE06's largest.", "DD-PBE0": {"overlap_of_the_atoms'_spins": 0.98, "shells_with_the_same_sign_of_a": "8 of 8", "same_strongest_shell": true, "mean_change_in_the_largest_principal_value_percent": 4}, "r²SCAN": {"overlap_of_the_atoms'_spins": 0.99, "shells_with_the_same_sign_of_a": "8 of 8", "same_strongest_shell": true, "mean_change_in_the_largest_principal_value_percent": 10}, "PBEsol": {"overlap_of_the_atoms'_spins": 0.94, "shells_with_the_same_sign_of_a": "8 of 8", "same_strongest_shell": true, "mean_change_in_the_largest_principal_value_percent": 15}}, "host_crystal": {"space_group": "P6_3mc", "primitive_cell_Å": ["3.0779 0.0000 0.0000", "-1.5390 2.6655 0.0000", "0.0000 0.0000 10.0772"], "supercell_matrix": [[0, 4, 0], [2, -1, -1], [-5, -2, 0]], "nearest_image_Å": 12.3}, "run_times": ["a rough start in PBEsol or PBEsol+U, an HSE06 relaxation, and the couplings in HSE06 and then in the three other methods, and in PBEsol on a mesh, in VASP (158 atoms): 4,148 s on 16 vCPUs (AMD EPYC)."]}